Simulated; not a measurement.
{"material": "Pb(001) on N-ended Ti₃AlN(001) (antiperovskite structure)", "family": "metal films on conducting carbides and nitrides", "design": {"metal": "Pb(001)", "substrate": "Ti3AlN(001):N"}, "interface": "Pb(001) on N-ended Ti₃AlN(001) (antiperovskite structure)", "metal_structure": "fcc", "model": "A clean film on a clean face, at 0 K. It is strained to a common cell with at least six of its atoms to a layer, and never to a smaller one or a multiple of that, even where the two lattices match, so it usually meets the face at many different sites. The work of adhesion is the work to part them, or twice the metal's surface energy if that is less. The contact angle follows from it by the Young–Dupré equation.", "method": "r²SCAN+rVV10 with PAW at 450 eV, in the DFT code. The learned potential PET-MAD searched for the face's reconstruction and the film's placing, and DFT relaxed the lowest that it found, with the ceramic's lower half held and the film's outer layers rigid. There is no dipole correction. Each material's crystal and surface energy, and an insulator's band edges, were calculated once beforehand, and aren't among this design's timed runs.", "check_against_measurements": {"summary": "The work of adhesion was compared with published wetting, mostly read at second hand (Samsonov 1980, Xiao 1996, Nicholas 1998, Frage 2002, and others). Nearly all is of liquid drops, whose works were divided by 0.78, the median ratio of the liquids' measured tensions to the calculated surface energies. Only six pairs on these crystals were scored, too few for a verdict. Changes between Ag, Cu, Co and Ni on TiN were 0.89 J/m² off, against 1.68 for predicting none. The one change of substrate was 2.7 J/m² off, against a single doubtful angle for Co on ZrN, so the least change is supported only for a change of metal. On TiN and TiC, Ag, Cu, Co and Sn came out 0.5 to 1.2 J/m² too high. Pairs that reacted in the laboratory or were disputed were left out, though some are allowed here, such as Co on TiC. The angle was not scored, and the height is unchecked. Those six are all on the rock salt structure. Two that were found later, Cu on Mo₂C and Ag on Ti₂SnC, were missed by 0.1 and 0.2 J/m². The second was calculated to wet fully, so its value is just twice silver's surface energy. The other structures are unchecked, as are films of Sb, Bi and compounds.", "properties": {"work of adhesion": {"bar": "missed, with an error in a change of 1.30 J/m² where at most 0.45 was allowed, on 4 independent changes where 8 were needed", "least_change_taken_as_resolved": "1.5 J/m²"}}}, "warnings": ["This face's ending names its highest atoms, or an ionic crystal's highest cation, which needn't make up its whole outer plane."], "caution": "Some of these results are doubtful; see the notes after them.", "work_of_adhesion_J_per_m2": 0.93, "work_to_part_J_per_m2": 1.43, "work_to_part_before_sides_relax_J_per_m2": 2.45, "work_to_part_by_PET_MAD_J_per_m2": 1.26, "given_back_as_sides_relax_J_per_m2": {"film": 0.41, "ceramic": 0.61}, "contact_angle_degrees": 0, "metal_surface_energy_J_per_m2": 0.47, "ceramic_surface_energy_mean_of_both_faces_J_per_m2": 2.02, "first_layer_above_highest_ceramic_atom_angstrom": 2.23, "first_layer_to_nearest_ceramic_atom": {"Pb–Ti": {"least_angstrom": 2.8, "mean_angstrom": 3.0, "film_atoms": 11, "film_atoms_near_the_least": 8, "near_means_within_angstrom": 0.35}, "Pb–Al": {"least_angstrom": 4.3, "mean_angstrom": 4.72, "film_atoms": 11, "film_atoms_near_the_least": 8, "near_means_within_angstrom": 0.35}, "Pb–N": {"least_angstrom": 2.9, "mean_angstrom": 3.36, "film_atoms": 11, "film_atoms_near_the_least": 3, "near_means_within_angstrom": 0.35}}, "in_the_top_angstrom_of_a_cell_of_the_bare_face": "1 N and 2 Ti", "area_angstrom2": 134.8, "film_principal_strains": [0.054, -0.0526], "angle_as_laid_between_film_shortest_in_plane_bond_and_face_shortest_repeat_degrees": 24.0, "k_mesh": [3, 2, 1], "crystals": ["Ti₃AlN is indexed in Pm-3m, with a = 4.105 Å, as DFT relaxed it. It started from the Materials Project's entry mp-10675, which PET-MAD relaxed first."], "structure_relaxed_by_PET_MAD": {"cell_angstrom": [[-8.209, 0.0, 0.0], [-4.105, -16.419, 0.0], [0.0, 0.0, 27.672]], "elements": ["Ti", "Ti", "Ti", "Ti", "Ti", "Ti", "Ti", "Ti", "Al", "Al", "Al", "Al", "Al", "Al", "Al", "Al", "Ti", "Ti", "Ti", "Ti", "Ti", "Ti", "Ti", "Ti", "Ti", "Ti", "Ti", "Ti", "Ti", "Ti", "Ti", "Ti", "N", "N", "N", "N", "N", "N", "N", "N", "Ti", "Ti", "Ti", "Ti", "Ti", "Ti", "Ti", "Ti", "Al", "Al", "Al", "Al", "Al", "Al", "Al", "Al", "Ti", "Ti", "Ti", "Ti", "Ti", "Ti", "Ti", "Ti", "Ti", "Ti", "Ti", "Ti", "Ti", "Ti", "Ti", "Ti", "N", "N", "N", "N", "N", "N", "N", "N", "Pb", "Pb", "Pb", "Pb", "Pb", "Pb", "Pb", "Pb", "Pb", "Pb", "Pb", "Pb", "Pb", "Pb", "Pb", "Pb", "Pb", "Pb", "Pb", "Pb", "Pb", "Pb", "Pb", "Pb", "Pb", "Pb", "Pb", "Pb", "Pb", "Pb", "Pb", "Pb", "Pb", "Pb", "Pb", "Pb", "Pb", "Pb", "Pb", "Pb", "Pb", "Pb", "Pb", "Pb"], "positions_angstrom": [[-6.157, -10.261, 5.5], [-6.157, -6.157, 5.5], [-6.157, -2.052, 5.5], [-10.262, -10.261, 5.5], [-2.052, -6.157, 5.5], [-2.052, -2.052, 5.5], [-6.157, -14.366, 5.5], [-10.262, -14.366, 5.5], [-8.209, -12.314, 5.521], [-8.209, -8.209, 5.521], [-8.209, -4.104, 5.521], [-4.104, -12.314, 5.521], [-4.104, -8.209, 5.521], [-4.104, -4.104, 5.521], [-8.209, -16.418, 5.521], [-12.314, -16.418, 5.521], [-6.157, -12.314, 7.528], [-6.157, -8.209, 7.528], [-6.157, -4.105, 7.528], [-10.262, -12.314, 7.528], [-2.052, -8.209, 7.528], [-2.052, -4.105, 7.528], [-2.052, 0.0, 7.528], [-6.157, 0.0, 7.528], [-8.209, -10.262, 7.528], [-8.209, -6.157, 7.528], [-8.209, -2.052, 7.528], [-4.105, -10.262, 7.528], [-4.105, -6.157, 7.528], [-4.105, -2.052, 7.528], [-8.209, -14.366, 7.528], [-4.105, -14.366, 7.528], [-6.157, -10.262, 7.528], [-6.157, -6.157, 7.528], [-6.157, -2.052, 7.528], [-10.262, -10.262, 7.528], [-2.052, -6.157, 7.528], [-2.052, -2.052, 7.528], [-6.157, -14.366, 7.528], [-10.262, -14.366, 7.528], [-6.154, -10.276, 9.562], [-6.155, -6.155, 9.578], [-6.157, -2.032, 9.562], [-10.259, -10.258, 9.58], [-2.051, -6.154, 9.592], [-2.053, -2.051, 9.58], [-6.158, -14.362, 9.603], [-10.258, -14.366, 9.604], [-8.213, -12.325, 9.679], [-8.216, -8.189, 9.653], [-8.22, -4.111, 9.653], [-4.098, -12.328, 9.677], [-4.091, -8.192, 9.654], [-4.095, -4.115, 9.652], [-4.1, 0.022, 9.677], [-0.006, 0.026, 9.678], [-6.169, -12.3, 11.813], [-6.131, -8.188, 11.724], [-6.174, -4.109, 11.721], [-10.244, -12.296, 11.825], [-2.06, -8.193, 11.831], [-2.04, -4.099, 11.83], [-2.074, 0.001, 11.826], [-6.139, 0.002, 11.815], [-8.212, -10.221, 11.722], [-8.203, -6.163, 11.831], [-8.222, -2.043, 11.72], [-4.099, -10.266, 11.721], [-4.11, -6.142, 11.835], [-4.109, -2.084, 11.718], [-8.214, -14.36, 11.892], [-4.108, -14.366, 11.888], [-6.155, -10.246, 11.622], [-6.156, -6.147, 11.66], [-6.164, -2.046, 11.622], [-10.26, -10.233, 11.663], [-2.051, -6.144, 11.692], [-2.062, -2.058, 11.662], [-6.158, -14.357, 11.706], [-10.265, -14.354, 11.708], [-16.655, -20.342, 14.129], [-12.326, -16.834, 14.117], [-16.494, -16.849, 14.15], [-16.711, -24.784, 14.134], [-14.369, -22.568, 14.669], [-20.24, -20.346, 14.123], [-20.458, -28.282, 14.145], [-16.429, -28.299, 14.129], [-20.282, -24.793, 14.122], [-18.505, -30.821, 14.638], [-22.571, -30.737, 14.639], [-18.184, -18.891, 16.971], [-15.001, -17.507, 16.978], [-11.746, -16.073, 17.146], [-20.093, -23.448, 17.083], [-16.994, -21.977, 17.038], [-13.269, -20.347, 17.071], [-21.88, -27.806, 17.01], [-18.658, -26.448, 16.969], [-15.386, -24.948, 17.065], [-20.535, -30.886, 17.325], [-16.918, -29.27, 17.151], [-15.855, -19.672, 19.696], [-12.496, -18.18, 19.696], [-17.348, -16.687, 19.696], [-17.721, -24.15, 19.696], [-14.362, -22.657, 19.696], [-19.213, -21.165, 19.696], [-19.586, -28.628, 19.696], [-16.228, -27.135, 19.696], [-21.079, -25.643, 19.696], [-18.094, -31.613, 19.696], [-22.945, -30.12, 19.696], [-18.28, -18.926, 22.172], [-14.922, -17.433, 22.172], [-11.564, -15.941, 22.172], [-20.146, -23.404, 22.172], [-16.788, -21.911, 22.172], [-13.429, -20.418, 22.172], [-22.012, -27.882, 22.172], [-18.654, -26.389, 22.172], [-15.295, -24.896, 22.172], [-20.519, -30.867, 22.172], [-17.161, -29.374, 22.172]]}, "structure_relaxed_by_DFT": {"cell_angstrom": [[-8.209, 0.0, 0.0], [-4.105, -16.419, 0.0], [0.0, 0.0, 27.672]], "elements": ["Ti", "Ti", "Ti", "Ti", "Ti", "Ti", "Ti", "Ti", "Al", "Al", "Al", "Al", "Al", "Al", "Al", "Al", "Ti", "Ti", "Ti", "Ti", "Ti", "Ti", "Ti", "Ti", "Ti", "Ti", "Ti", "Ti", "Ti", "Ti", "Ti", "Ti", "N", "N", "N", "N", "N", "N", "N", "N", "Ti", "Ti", "Ti", "Ti", "Ti", "Ti", "Ti", "Ti", "Al", "Al", "Al", "Al", "Al", "Al", "Al", "Al", "Ti", "Ti", "Ti", "Ti", "Ti", "Ti", "Ti", "Ti", "Ti", "Ti", "Ti", "Ti", "Ti", "Ti", "Ti", "Ti", "N", "N", "N", "N", "N", "N", "N", "N", "Pb", "Pb", "Pb", "Pb", "Pb", "Pb", "Pb", "Pb", "Pb", "Pb", "Pb", "Pb", "Pb", "Pb", "Pb", "Pb", "Pb", "Pb", "Pb", "Pb", "Pb", "Pb", "Pb", "Pb", "Pb", "Pb", "Pb", "Pb", "Pb", "Pb", "Pb", "Pb", "Pb", "Pb", "Pb", "Pb", "Pb", "Pb", "Pb", "Pb", "Pb", "Pb", "Pb", "Pb"], "positions_angstrom": [[-6.157, -10.261, 5.5], [-6.157, -6.157, 5.5], [-6.157, -2.052, 5.5], [-10.262, -10.261, 5.5], [-2.052, -6.157, 5.5], [-2.052, -2.052, 5.5], [-6.157, -14.366, 5.5], [-10.262, -14.366, 5.5], [-8.209, -12.314, 5.521], [-8.209, -8.209, 5.521], [-8.209, -4.104, 5.521], [-4.104, -12.314, 5.521], [-4.104, -8.209, 5.521], [-4.104, -4.104, 5.521], [-8.209, -16.418, 5.521], [-12.314, -16.418, 5.521], [-6.157, -12.314, 7.528], [-6.157, -8.209, 7.528], [-6.157, -4.105, 7.528], [-10.262, -12.314, 7.528], [-2.052, -8.209, 7.528], [-2.052, -4.105, 7.528], [-2.052, 0.0, 7.528], [-6.157, 0.0, 7.528], [-8.209, -10.262, 7.528], [-8.209, -6.157, 7.528], [-8.209, -2.052, 7.528], [-4.105, -10.262, 7.528], [-4.105, -6.157, 7.528], [-4.105, -2.052, 7.528], [-8.209, -14.366, 7.528], [-4.105, -14.366, 7.528], [-6.157, -10.262, 7.528], [-6.157, -6.157, 7.528], [-6.157, -2.052, 7.528], [-10.262, -10.262, 7.528], [-2.052, -6.157, 7.528], [-2.052, -2.052, 7.528], [-6.157, -14.366, 7.528], [-10.262, -14.366, 7.528], [-6.165, -10.275, 9.548], [-6.159, -6.161, 9.567], [-6.153, -2.03, 9.548], [-10.256, -10.254, 9.567], [-2.054, -6.159, 9.571], [-2.06, -2.053, 9.567], [-6.156, -14.36, 9.583], [-10.265, -14.377, 9.583], [-8.214, -12.319, 9.625], [-8.215, -8.197, 9.612], [-8.221, -4.116, 9.605], [-4.099, -12.329, 9.62], [-4.096, -8.198, 9.607], [-4.102, -4.118, 9.611], [-4.102, 0.006, 9.625], [-0.009, 0.016, 9.621], [-6.218, -12.299, 11.793], [-6.051, -8.196, 11.691], [-6.263, -4.118, 11.678], [-10.207, -12.291, 11.769], [-2.166, -8.208, 11.805], [-1.953, -4.102, 11.797], [-2.118, -0.019, 11.776], [-6.094, -0.014, 11.798], [-8.215, -10.156, 11.716], [-8.2, -6.274, 11.795], [-8.218, -1.978, 11.667], [-4.1, -10.334, 11.667], [-4.126, -6.034, 11.797], [-4.105, -2.156, 11.714], [-8.212, -14.36, 11.842], [-4.107, -14.369, 11.893], [-6.159, -10.257, 11.602], [-6.163, -6.158, 11.666], [-6.16, -2.054, 11.602], [-10.258, -10.237, 11.661], [-2.057, -6.156, 11.63], [-2.063, -2.074, 11.662], [-6.158, -14.37, 11.647], [-10.265, -14.361, 11.645], [-16.666, -20.378, 13.959], [-12.304, -16.8, 13.963], [-16.468, -16.804, 13.999], [-16.644, -24.774, 13.923], [-14.377, -22.57, 14.612], [-20.306, -20.38, 13.899], [-20.476, -28.35, 13.987], [-16.441, -28.35, 13.964], [-20.309, -24.779, 13.944], [-18.474, -30.835, 14.548], [-22.59, -30.74, 14.542], [-18.153, -18.889, 16.824], [-15.012, -17.508, 16.817], [-11.824, -16.111, 16.985], [-20.093, -23.465, 16.892], [-17.042, -21.98, 16.833], [-13.081, -20.269, 16.879], [-21.832, -27.814, 16.838], [-18.647, -26.426, 16.84], [-15.525, -25.019, 16.869], [-20.555, -30.908, 17.179], [-16.804, -29.2, 16.968], [-15.848, -19.674, 19.493], [-12.49, -18.182, 19.493], [-17.341, -16.689, 19.493], [-17.714, -24.152, 19.493], [-14.356, -22.66, 19.493], [-19.207, -21.167, 19.493], [-19.58, -28.63, 19.493], [-16.221, -27.138, 19.493], [-21.072, -25.645, 19.493], [-18.087, -31.615, 19.493], [-22.938, -30.123, 19.493], [-18.274, -18.928, 21.97], [-14.916, -17.436, 21.97], [-11.557, -15.943, 21.97], [-20.14, -23.406, 21.97], [-16.781, -21.913, 21.97], [-13.423, -20.421, 21.97], [-22.005, -27.884, 21.97], [-18.647, -26.391, 21.97], [-15.289, -24.899, 21.97], [-20.513, -30.869, 21.97], [-17.154, -29.376, 21.97]]}, "work_of_adhesion_is_capped": "The calculated work to part is larger than the metal's own work of cohesion, so the work of adhesion is the latter. The work to part is the interface's, and a margin of under about 0.1 J/m² doesn't settle which would break first.", "notes_on_the_results": {"warnings": ["The first layer's atoms have moved sideways against one another by 1.1 Å in rms, so that layer has turned or rearranged under the rest of the film, and the results are for that structure. In PET-MAD this placing takes 1.26 J/m² to part, against a median of 1.26 for all 16."]}, "run_times": ["search of a film's placings with PET-MAD (124 atoms): 75 s on 16 vCPUs (Intel Xeon).", "r²SCAN+rVV10 relaxation of a slab, 6 runs (44 to 124 atoms): 60 to 2,782 s each on 16 vCPUs (AMD EPYC, Intel Xeon)."]}